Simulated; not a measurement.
{"material": "amorphous Ge₃₃Ti₂₇Si₂₄Ta₁₆ oxide", "nominal_atomic_percent": {"Ge": 10.71, "O": 67.53, "Si": 7.79, "Ta": 5.19, "Ti": 8.77}, "how_its_cells_were_made": "The learned potential PET-MAD-S 1.6 cooled 6 melts of about 100 atoms (starting temperature 3200 to 4400 K) at 71 to 96 K/ps, with its pressure corrected to DFT's, to 45% of their starting temperature, and then to 300 K in a few ps. VASP, in r²SCAN+rVV10 without spin, then relaxed each glass's atoms and volume at 0 K. Springs kept the hot anions from pairing. So fast a quench leaves more disorder than a real glass has, and the composition may really crystallise or unmix.", "cell": "Number 1 of 6. One cell's values scatter about the glass's.", "atoms_in_the_cell": {"Ge": 10, "O": 69, "Si": 8, "Ta": 6, "Ti": 9}, "structure": {"method": "A learned potential's quench, last relaxed in r²SCAN+rVV10 by our DFT code.", "cubic_cell_side_angstrom": 11.208, "positions_angstrom": {"Ge": [[6.49, 6.7, 1.47], [10.4, 6.26, 5.53], [7.47, 9.34, 11.19], [1.7, 0.62, 1.31], [0.07, 10.2, 3.6], [8.42, 9.34, 6.18], [8.9, 0.96, 3.57], [0.8, 2.51, 7.24], [6.31, 8.78, 8.18], [7.75, 3.88, 1.75]], "O": [[10.13, 9.04, 6.28], [11.19, 4.23, 1.76], [10.32, 2.24, 6.85], [10.84, 6.94, 0.97], [1.42, 9.38, 7.83], [7.96, 10.87, 6.82], [10.48, 4.52, 5.41], [5.36, 0.41, 2.88], [9.17, 9.77, 0.11], [9.65, 10.68, 4.08], [4.18, 3.09, 4.29], [1.08, 6.3, 10.0], [7.42, 7.64, 0.36], [3.09, 8.09, 6.54], [0.17, 3.12, 10.76], [3.28, 3.05, 9.61], [3.23, 11.09, 6.64], [8.67, 4.34, 7.55], [7.69, 8.15, 7.31], [3.09, 10.28, 9.31], [6.41, 10.35, 0.87], [9.46, 7.87, 9.58], [10.21, 6.43, 7.32], [0.28, 8.64, 2.86], [0.45, 0.18, 2.41], [3.97, 9.14, 3.01], [1.0, 3.98, 8.17], [7.6, 1.42, 4.62], [7.25, 6.03, 8.62], [2.18, 7.58, 0.98], [4.77, 8.0, 8.41], [9.01, 7.87, 2.7], [5.39, 1.07, 8.57], [8.75, 4.51, 3.0], [3.41, 5.71, 8.75], [5.28, 1.34, 5.75], [7.58, 8.97, 4.67], [6.98, 9.61, 9.54], [8.77, 3.13, 0.53], [10.79, 6.16, 3.52], [0.48, 8.83, 10.62], [8.71, 6.7, 5.1], [5.78, 1.91, 0.06], [9.37, 2.48, 9.29], [1.21, 1.14, 8.26], [1.89, 2.32, 1.54], [6.79, 5.08, 0.94], [10.14, 2.21, 3.65], [8.23, 0.82, 1.96], [10.5, 10.38, 9.09], [4.83, 7.09, 1.14], [3.24, 11.03, 1.4], [9.66, 4.99, 10.06], [7.56, 2.17, 7.37], [3.39, 6.04, 3.32], [2.22, 4.55, 0.29], [6.6, 3.88, 5.49], [3.06, 0.33, 3.94], [5.73, 3.76, 8.63], [5.56, 5.99, 6.66], [2.02, 2.42, 5.99], [3.0, 5.29, 6.09], [1.35, 3.98, 3.88], [1.1, 0.33, 10.94], [1.08, 10.11, 5.0], [6.57, 2.82, 2.54], [5.51, 10.07, 7.23], [6.7, 6.91, 3.21], [0.72, 7.14, 5.56]], "Si": [[10.54, 7.37, 2.49], [9.03, 2.73, 7.72], [9.79, 3.43, 10.52], [3.96, 10.76, 2.84], [1.1, 3.55, 0.86], [10.14, 9.23, 10.14], [7.99, 7.58, 3.94], [0.9, 7.34, 0.01]], "Ta": [[2.14, 4.65, 9.55], [10.56, 4.04, 3.56], [1.21, 10.79, 9.23], [6.68, 4.61, 7.33], [9.09, 6.22, 8.75], [2.99, 4.56, 4.41]], "Ti": [[3.55, 9.57, 7.68], [6.13, 2.55, 4.41], [3.49, 7.53, 2.21], [3.36, 1.19, 5.5], [0.72, 8.81, 6.23], [6.41, 0.64, 7.09], [4.99, 2.39, 9.68], [6.45, 0.88, 1.47], [3.9, 6.57, 7.18]]}}, "density": {"method": "The volume that VASP's r²SCAN+rVV10 gave after the learned potential's quench.", "known_error": "It was 4% from the measured density (root mean square) in 45 oxide glasses and dense films.", "g_per_cm3": 4.21}, "thermal_conductivity": {"method": "Calculated by the harmonic theory of Allen and Feldman, in r²SCAN+rVV10 without spin, by our plane-wave PAW DFT code. That relaxed the cell's atoms again at its volume, to 0.003 eV/Å, and found its force constants by perturbation theory, at 500 eV and Γ. They were interpolated to 4×4×4 wavevectors, with the long-ranged forces of the Born charges. A mode's diffusivity sums its couplings to the others by the heat flux, and we gave that sum's delta function a Gaussian's standard deviation of 1.2 meV, which is four spacings of the lower half of the modes. The modes have Bose–Einstein statistics, and the structure is frozen at every temperature. Anharmonicity, the long free paths of sound waves, any electrons' heat and a film's interfaces are left out.", "known_error": "It usually reads low, and it failed its check on films. For about 55 bulk oxide glasses at room temperature, it gave a median 0.8 of the measured value, and 0.65 to 1.1 for eight in ten. About a quarter of those were measured as diffusivities, which we multiplied by our own heat capacities. For 19 oxide and nitride films the median was 0.8 too, but that range was 0.5 to 1.6, and it predicted the changes between one laboratory's films no better than assuming none. In–Zn and In–Ga–Zn oxides read 0.45 to 0.75, and no oxide of Hf or Zr could be checked. Other temperatures are nearly unchecked, and the cold values can be much lower still, as Si₃N₄'s was at 100 K.", "cautions": ["Some of these results are doubtful; see the notes after them."], "at_300_k_w_per_m_k": 0.719, "along_x_y_and_z_at_300_k_w_per_m_k": [0.705, 0.732, 0.719], "by_temperature_w_per_m_k": {"100 K": 0.395, "150 K": 0.525, "200 K": 0.611, "250 K": 0.673, "300 K": 0.719, "400 K": 0.781, "500 K": 0.82, "600 K": 0.845}, "notes_on_the_results": {"cautions": ["In this cell, some interpolated modes away from Γ are imaginary, and are left out."]}}, "dielectric_response": {"method": "Perturbation theory in r²SCAN+rVV10 by our DFT code, on a shifted 2×2×2 mesh, with the ions' part from the harmonic modes at Γ. One soft mode can dominate that part in a cell.", "known_error": "These weren't themselves checked against measurements. In 356 oxide cells both constants were a median 2% above those of a method in VASP, whose static constant erred by about 25% against measured oxides. That one was 1.6 to 1.8 times too high for five of nine films with much La or Zr, and only 0.4 to 0.6 of the four highest measured constants, those of Nb₂O₅, SrTa₂O₆, LaLuO₃ and a bismuth borate.", "electronic_dielectric_constant": 3.4, "static_dielectric_constant": 10.0, "mean_born_charges_e": {"Ge": 3.74, "O": -2.06, "Si": 3.61, "Ta": 5.64, "Ti": 4.67}}, "run_times": ["r²SCAN+rVV10 relaxation, perturbation theory with a field and Allen–Feldman sums in our DFT code (102 atoms): 580 s on 16 vCPUs (AMD EPYC)."]}